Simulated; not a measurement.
{"property": "core-level binding energies and their shifts (XPS)", "surface": "Ir(111), with a quarter layer of O in fcc hollows (2×2)", "species": "S (sulfur atom), adsorbed whole. It is bonded to 3 Ir of the surface, in a hollow with no atom of the next layer beneath it.", "structure_from": "r²SCAN+rVV10 in our DFT code relaxed it, after a search with a learned potential. It's the lowest structure found in which the adsorbate stays whole, and its reactions, which may lead lower, weren't searched for. In that functional it lies at -5.00 eV from the clean slab and the free adsorbate.", "series": ["Core levels after adsorption of single atoms on Ir(111), with a quarter layer of O in fcc hollows (2×2), changing the element"], "slab": "The slab was cut from the bulk crystal, with 4 atomic layers. The lowest 2 are held at the bulk's places. Here its cell has 64 Ir, 4 O and S in all, on 1.02 nm², which makes 0.98 of the added species per nm².", "definition": "A binding energy is the energy that takes one electron out of that atom's core shell, with the other electrons relaxed and the nuclei held, as in the main line of an X-ray photoelectron spectrum (XPS). It counts from the Fermi level. For a shift from a gas, the clean face's work function is added. A shift is this line less the other, so that a positive one is a higher binding energy. Its initial-state part is the change in the depth of the shell's Kohn–Sham level without a hole, and its final-state part is the rest, which is negative where the hole is better screened. Satellites, multiplets and vibrations are left out.", "method": "Plane-wave PAW DFT in VASP 6.6.1, in r²SCAN, RPBE and PBEsol, all on that one structure, with a cutoff of 450 eV, real-space projectors, Gaussian smearing of 0.15 eV, a shifted 3×3 mesh, and the Coulomb kernel cut off across the vacuum. The PAW files are Ir, O and S_GW. Each energy is the difference of two self-consistent total energies, with and without the hole (ΔSCF). The hole is spherical and has no spin, and the rest of the core is frozen. The runs have no spin. The electron goes to the Fermi level. Our own classical correction, for a charge and its mirror image with the calculated dipole, takes out the repulsion of the hole's periodic images. Charges are Bader's, from critic2, and count the hole's own. They're only a rough guide to a shift, since a hole makes its atom's basin swell, and the border between two atoms of one element moves easily. So a species' gain of Bader electrons overstates what the hole draws from the slab, most of all where its atom is bonded to the surface. A bond here is a distance within about 0.4 Å of the sum of two covalent radii.", "scale": "The calculation gives only differences, so each functional is made to match one measured line of each element, which no shift depends on: S 2p3/2 at 170.2 eV in H2S gas (as given by Jolly, 1980); Ir 4f7/2 at 60.8 eV from the Fermi level in iridium (as given by the X-Ray Data Booklet).", "known_errors": "Our lab check was on faces of metals, clean and with atoms or small molecules. r²SCAN missed 19 measured shifts of the substrate's own top atoms by 0.07 eV on average, or 20% of their mean size (RPBE by 0.06 eV and PBEsol by 0.06 eV), and by 0.1 at most, and had the right sign in 15 of the 15 of 0.2 eV or more. It missed 34 binding energies by 0.20 eV on average, or 0.05% (RPBE by 0.26 eV and PBEsol by 0.27 eV), and by 0.7 at most. In a change of those from one species or surface to another it missed by 0.29 eV, or 23% of the changes' mean size. That met our own marks. On the molecules by which we chose the PAW files, r²SCAN's shifts differed on average from those of all-electron PySCF, whose whole core relaxes, by 0.29 eV for S (6%; 6 molecules; 0.05 eV in the final-state part alone). No all-electron calculation has tested the frozen core of Ir. In tests on Al, Cu or Ru, a line moved by 0.02 eV on average and 0.07 at most with the holes twice as far apart, at the same coverage (6 holes, in PBEsol); by 0.01 eV on average and 0.02 at most with a finer k-mesh (6 holes, in PBEsol); by 0.04 eV on average and 0.14 at most with a cutoff of 600 eV and exact projectors (6 holes, in r²SCAN). At the top of a tall species the holes' distance moved one by 0.11 eV. No thicker slab of a metal was tested. No shift of a surface species from a free molecule was checked against measurements, and such a one also has the error of the face's vacuum level. The lines are for this coverage, and include the field of the species in the other cells. In three PBEsol tests outside metals, a quarter of the coverage moved a line by 0.14 to 0.37 eV, or 14 to 27% of the species' change to the vacuum level. A line also depends on its structure: bonds 0.02 Å shorter moved one molecule's Hf 4f by 0.22 eV.", "substrate": {"about": "Its own lines are of a hole in a supercell of 64 atoms of the bulk crystal, at the slab's calculated lattice. The scales' crystals have lattices of their own, so even a pure metal's line can differ a little from the one that sets its scale.", "binding_energy_eV": {"Ir 4f7/2": {"r²SCAN": 60.81, "RPBE": 60.81, "PBEsol": 60.81}}, "clean_face's_work_function_eV": {"r²SCAN": 5.71, "RPBE": 5.47, "PBEsol": 5.73}, "work_function_with_the_species_in_r²SCAN_eV": 5.6}, "lines": [{"line": "S 2p3/2", "atom": "S1", "which_is": "S, bonded to 3 Ir of the surface", "atoms_like_it_with_itself": 1, "bond_lengths_ang": {"surface Ir": [2.28, 2.29, 2.3]}, "height_over_the_clean_face's_outermost_heavy_atom_ang": 0.5, "binding_energy_eV": {"r²SCAN": 161.95, "RPBE": 162.05, "PBEsol": 162.16}, "shifts": [{"from": "free H2S's S bonded to 2 H", "eV": {"r²SCAN": -2.54, "RPBE": -2.68, "PBEsol": -2.31}, "initial-state_part_in_r²SCAN_eV": 2.23, "final-state_part_in_r²SCAN_eV": -4.77}], "in_r²SCAN": {"bader_charge_without_and_with_the_hole_e": [-0.15, -0.25], "species'_gain_of_bader_electrons_with_the_hole": 1.1, "correction_for_the_hole's_images_already_included_eV": 0.0}}, {"line": "Ir 4f7/2", "atom": "Ir2", "which_is": "surface Ir bonded to O and 9 Ir, and to S of the species", "atoms_like_it_with_itself": 2, "bond_lengths_ang": {"O": [2.07], "Ir": "2.65 to 2.89", "species S": [2.3]}, "height_over_the_clean_face's_outermost_heavy_atom_ang": -1.1, "binding_energy_eV": {"r²SCAN": 60.98, "RPBE": 60.97, "PBEsol": 60.97}, "shifts": [{"from": "the substrate's own line", "eV": {"r²SCAN": 0.17, "RPBE": 0.16, "PBEsol": 0.16}, "initial-state_part_in_r²SCAN_eV": 0.07, "final-state_part_in_r²SCAN_eV": 0.1}], "in_r²SCAN": {"bader_charge_without_and_with_the_hole_e": [0.28, 0.12], "correction_for_the_hole's_images_already_included_eV": 0.0}}, {"line": "Ir 4f7/2", "atom": "Ir3", "which_is": "surface Ir bonded to 9 Ir, and to S of the species", "atoms_like_it_with_itself": 1, "bond_lengths_ang": {"Ir": "2.70 to 2.78", "species S": [2.28]}, "height_over_the_clean_face's_outermost_heavy_atom_ang": -1.2, "binding_energy_eV": {"r²SCAN": 60.44, "RPBE": 60.45, "PBEsol": 60.45}, "shifts": [{"from": "the substrate's own line", "eV": {"r²SCAN": -0.37, "RPBE": -0.36, "PBEsol": -0.35}, "initial-state_part_in_r²SCAN_eV": -0.47, "final-state_part_in_r²SCAN_eV": 0.1}], "in_r²SCAN": {"bader_charge_without_and_with_the_hole_e": [0.02, -0.14], "correction_for_the_hole's_images_already_included_eV": 0.0}}], "agreement_of_the_functionals": {"shifts_whose_sign_they_agree_on": 3, "shifts_whose_sign_they_disagree_on": 0, "their_mean_span": "0.13 eV, or 13% of the shifts' mean size"}, "clean_face's_top_atoms'_binding_energies_in_r²SCAN_eV": ["Ir bonded to O and 9 Ir, 1.2 Å deep: 60.71", "Ir bonded to 9 Ir, 1.3 Å deep: 60.08", "Ir bonded to 12 Ir, 3.4 Å deep: 60.88"], "structure": {"about": "In Å, with z along the outward normal. The atoms with lines are numbered, and the rest of the species and the slab's nearest atoms follow.", "cell_ang": [[10.844, 0.0, 0.0], [-5.422, 9.391, 0.0], [0.0, 0.0, 19.0]], "atoms": ["S1 0.00 0.00 0.00", "Ir2 -1.46 0.70 -1.63", "Ir3 1.32 0.76 -1.70", "O -1.43 2.45 -0.51", "Ir -0.11 -1.61 -1.63", "Ir -2.77 -1.60 -1.72", "Ir -4.12 0.75 -1.78", "Ir 4.01 0.68 -1.71", "Ir 2.60 3.13 -1.71", "Ir 2.66 1.53 -3.94", "Ir -1.39 -0.81 -3.91", "Ir 1.32 -0.80 -3.95", "Ir -0.03 1.54 -3.95", "Ir 2.76 -1.58 -1.71", "Ir 0.02 3.18 -1.71", "Ir -2.74 1.53 -3.95", "Ir -2.84 3.15 -1.73", "O 1.40 -2.47 -0.52", "O 4.03 2.32 -0.51"]}, "run_times": ["the ground state of a slab in VASP, in PBEsol and then RPBE and then r²SCAN (69 atoms): 2,593 s on 16 vCPUs (Intel Xeon).", "a core hole of a slab in VASP, in PBEsol and then RPBE and then r²SCAN, 3 runs (69 atoms): 1,728 to 2,024 s each on 16 vCPUs (AMD EPYC, Intel Xeon)."]}